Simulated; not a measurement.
{"conductor": "Ir (fcc)", "space_group": "Fm-3m (225)", "shape": "a free-standing wire along [100]", "atoms_in_the_bare_cut's_repeat": "Ir60", "nominal_diameter_nm_at_r²SCAN's_lattice": 1.68, "series": ["The wires of Ir (fcc) along [100]"], "about": "The ballistic conductance counts the channels that are open along the current, with the atoms at rest. It's the most that this perfect periodic structure could pass, with ideal contacts, and isn't a resistivity: a real line conducts far less once it's longer than a mean free path, and roughness can scatter its surface's states most.", "method": "Plane-wave PAW DFT in VASP, in r²SCAN, PBEsol and RPBE, at 450 eV, with the datasets Ir, about 11 Å of vacuum and no dipole correction. The structure is r²SCAN's, and in PBEsol and RPBE it's scaled evenly to that method's own bulk volume, without being relaxed again. The self-consistent run, which gives the work function, has a Gaussian smearing of 0.06 eV, and k-points that span 60 Å or more. In its fixed potential we took the bands and their slopes at 51 k-points in r²SCAN, on a mesh that is 3 times as fine near the Fermi level. Our own script then continued each level linearly across its cell of that mesh, found the chemical potential at 300 K, and averaged the number of open channels over the electrons' energies. The bulk's values are calculated likewise, along the same direction. The nominal diameter and cross-section are those of a cylinder that holds the conductor's atoms at the bulk's mean volume for an atom. The excess energy is at 0 K, over as much of the bulk crystal as its atoms make. 1 fΩ m² is 10⁻¹⁵ Ω m², and one quantum is 77.5 µS.", "structure_found_by": "Of the round cuts of about this diameter through the crystal, we took the one that breaks the fewest bonds for its girth, by a count of bonds and not by DFT. It keeps r²SCAN's bulk lattice along its axis, in the shortest repeat. PBEsol relaxed all its atoms, both as cut and from a shaken start with no symmetry. The shaken one ended no lower, to within 15 meV, so r²SCAN then relaxed the other. Longer repeats and other packings weren't searched, so it needn't be the lowest form, and a real wire might reconstruct or break up. r²SCAN's relaxation has 0.1 eV of smearing, and k-points that span 40 Å or more. With those it also tried a start with parallel moments and one with mixed signs. No moment of 0.1 μB stayed that lowers the cell by 3 meV, so the final runs start with no spin.", "tests": "Our sums gave free electrons' exact conductance within 1% in one, two and three dimensions, but they can miscount at a node or a small gap, usually upwards, unless the mesh there is very fine. Several metals' bulk conductances are within about 1% of those that a second code, our DFT code, gave by another method, and CoSi's and CuAl2's within 3%. A finer mesh moved most tested bulks' by at most about 1%. In six wires, of Cu, Ru, Mo, NiAl, CoSi and NbAs, a cutoff of 600 eV, 5 Å more vacuum or denser k-points in the self-consistent run moved r²SCAN's conductance by at most 1.3%, its excess energy by 0.2% and its work function by 0.09 eV (2%). Two other settings matter more. ", "lab_check": "The conductance hasn't been checked against measurements. The work functions missed our check, on 24 clean faces of ten elements, in films of 1.5 nm or more, against Derry, Kern and Worth's recommended values (as arXiv:1902.07811 quotes them). On average r²SCAN's were 0.28 eV (5.9%) off, PBEsol's 0.20 eV (4.2%) and RPBE's 0.41 eV (8.7%), mostly too low, where our mark was 5%. Their changes between faces were 38 to 43% off, against a mark of 35%, though about 89% had the right sign.", "results": {"r²SCAN": {"ballistic_conductance_along": {"[100]": {"in_quanta_of_2e2_over_h": 23.6, "per_area_of_the_cross_section_per_fOhm_m2": 0.822, "the_bulk's_per_fOhm_m2": 2.02, "over_the_bulk's": 0.406, "quanta_with_the_chemical_potential_shifted_by_eV": {"-0.2": 26.2, "-0.1": 31.1, "+0.1": 26.5, "+0.2": 32.6}, "conductivity_over_the_bulk's_if_all_states_had_one_lifetime": 0.198}}, "density_of_states_at_the_chemical_potential_per_eV_and_atom_of_the_conductor": 0.822, "the_bulk's_density_of_states": 0.876, "work_function_eV": 5.25, "excess_energy_eV_per_atom": 0.711, "excess_energy_per_nominal_surface_J_m2": 3.35}, "PBEsol": {"lengths_scaled_by": 0.9951, "ballistic_conductance_along": {"[100]": {"in_quanta_of_2e2_over_h": 23.4, "per_area_of_the_cross_section_per_fOhm_m2": 0.822, "the_bulk's_per_fOhm_m2": 2.06, "over_the_bulk's": 0.399, "quanta_with_the_chemical_potential_shifted_by_eV": {"-0.2": 26.6, "-0.1": 31.8, "+0.1": 27.5, "+0.2": 32.3}, "conductivity_over_the_bulk's_if_all_states_had_one_lifetime": 0.195}}, "density_of_states_at_the_chemical_potential_per_eV_and_atom_of_the_conductor": 0.823, "the_bulk's_density_of_states": 0.895, "work_function_eV": 5.3, "excess_energy_eV_per_atom": 0.747, "excess_energy_per_nominal_surface_J_m2": 3.56}, "RPBE": {"lengths_scaled_by": 1.0091, "ballistic_conductance_along": {"[100]": {"in_quanta_of_2e2_over_h": 23.6, "per_area_of_the_cross_section_per_fOhm_m2": 0.807, "the_bulk's_per_fOhm_m2": 2.01, "over_the_bulk's": 0.401, "quanta_with_the_chemical_potential_shifted_by_eV": {"-0.2": 25.1, "-0.1": 31.5, "+0.1": 28.1, "+0.2": 32.1}, "conductivity_over_the_bulk's_if_all_states_had_one_lifetime": 0.193}}, "density_of_states_at_the_chemical_potential_per_eV_and_atom_of_the_conductor": 0.906, "the_bulk's_density_of_states": 0.967, "work_function_eV": 5.06, "excess_energy_eV_per_atom": 0.607, "excess_energy_per_nominal_surface_J_m2": 2.81}}, "agreement_on_the_conductance_per_area": {"[100]": {"range_across_methods_as_percent_of_their_mean": 2, "it_is": "below the bulk's in every method"}}, "inside_the_wire": {"about": "In r²SCAN. The shares of the conductance along [100] weigh each state by its projections on the atoms' spheres, which favour d orbitals.", "a_bond_joins_atoms_of_the_ideal_cut_within_A": 3.27, "percent_of_the_bulk's_bonds_lost": 16, "mean_change_in_a_bond's_length_percent": -1.1, "widest_distance_across_between_nuclei_A": 16.2, "percent_of_atoms_that_lost_a_bond": 47, "percent_of_the_conductance_on_those": 53}, "structure_in_r²SCAN": {"repeat_A": [[3.8524, 0.0, 0.0]], "currents'_directions": {"[100]": [1.0, 0.0, 0.0]}, "atoms_A": [["Ir", 0.0, 5.555, 11.951], ["Ir", 1.926, 6.9, 10.606], ["Ir", 1.926, 6.9, 13.297], ["Ir", 0.0, 8.246, 11.951], ["Ir", 1.926, 4.182, 10.601], ["Ir", 1.926, 4.182, 13.302], ["Ir", 0.0, 5.549, 14.669], ["Ir", 0.0, 5.549, 9.233], ["Ir", 0.0, 8.251, 9.233], ["Ir", 0.0, 8.251, 14.669], ["Ir", 1.926, 9.618, 10.601], ["Ir", 1.926, 9.618, 13.302], ["Ir", 0.0, 2.848, 11.951], ["Ir", 1.926, 6.9, 7.899], ["Ir", 1.926, 6.9, 16.003], ["Ir", 0.0, 10.952, 11.951], ["Ir", 0.0, 2.845, 14.703], ["Ir", 0.0, 2.845, 9.2], ["Ir", 1.926, 4.149, 16.006], ["Ir", 1.926, 4.149, 7.897], ["Ir", 1.926, 9.651, 7.897], ["Ir", 1.926, 9.651, 16.006], ["Ir", 0.0, 10.955, 9.2], ["Ir", 0.0, 10.955, 14.703], ["Ir", 1.926, 1.51, 10.593], ["Ir", 1.926, 1.51, 13.309], ["Ir", 0.0, 5.542, 6.561], ["Ir", 0.0, 5.542, 17.342], ["Ir", 0.0, 8.258, 6.561], ["Ir", 0.0, 8.258, 17.342], ["Ir", 1.926, 12.29, 10.593], ["Ir", 1.926, 12.29, 13.309], ["Ir", 0.0, -0.045, 11.951], ["Ir", 1.926, 1.505, 15.944], ["Ir", 1.926, 1.505, 7.958], ["Ir", 0.0, 2.907, 17.346], ["Ir", 0.0, 2.907, 6.556], ["Ir", 1.926, 6.9, 5.006], ["Ir", 1.926, 6.9, 18.897], ["Ir", 0.0, 10.893, 6.556], ["Ir", 0.0, 10.893, 17.346], ["Ir", 1.926, 12.295, 7.958], ["Ir", 1.926, 12.295, 15.944], ["Ir", 0.0, 13.845, 11.951], ["Ir", 0.0, 0.198, 14.599], ["Ir", 0.0, 0.198, 9.303], ["Ir", 1.926, 4.252, 18.653], ["Ir", 1.926, 4.252, 5.249], ["Ir", 1.926, 9.548, 5.249], ["Ir", 1.926, 9.548, 18.653], ["Ir", 0.0, 13.602, 9.303], ["Ir", 0.0, 13.602, 14.599], ["Ir", 1.926, -1.082, 10.626], ["Ir", 1.926, -1.082, 13.277], ["Ir", 0.0, 5.574, 3.969], ["Ir", 0.0, 5.574, 19.933], ["Ir", 0.0, 8.226, 3.969], ["Ir", 0.0, 8.226, 19.933], ["Ir", 1.926, 14.882, 10.626], ["Ir", 1.926, 14.882, 13.277]]}, "run_times": ["r²SCAN relaxation of a bulk crystal, in VASP, 2 runs (1 atoms): 13 to 29 s each on 16 vCPUs (AMD EPYC).", "r²SCAN bands of a bulk crystal, in VASP (1 atoms): 200 s on 16 vCPUs (AMD EPYC).", "PBEsol relaxation of a bulk crystal, in VASP, 2 runs (1 atoms): 6 to 26 s each on 16 vCPUs (AMD EPYC).", "PBEsol bands of a bulk crystal, in VASP (1 atoms): 95 s on 16 vCPUs (AMD EPYC).", "RPBE relaxation of a bulk crystal, in VASP, 2 runs (1 atoms): 7 to 15 s each on 16 vCPUs (AMD EPYC).", "RPBE bands of a bulk crystal, in VASP (1 atoms): 379 s on 16 vCPUs (AMD EPYC).", "PBEsol relaxation of a wire, in VASP, 2 runs (60 atoms): 2,600 to 9,738 s each on 32 vCPUs (AMD EPYC, Intel Xeon).", "r²SCAN relaxation of a wire, in VASP (60 atoms): 5,897 s on 32 vCPUs (AMD EPYC).", "r²SCAN single point of a wire, in VASP, 2 runs (60 atoms): 5,635 to 6,303 s each on 32 vCPUs (AMD EPYC).", "r²SCAN bands of a wire, in VASP (60 atoms): 11,257 s on 32 vCPUs (AMD EPYC).", "r²SCAN single point of a bulk crystal, in VASP (1 atoms): 31 s on 16 vCPUs (AMD EPYC).", "PBEsol bands of a wire, in VASP (60 atoms): 9,484 s on 32 vCPUs (AMD EPYC).", "PBEsol single point of a bulk crystal, in VASP (1 atoms): 22 s on 16 vCPUs (AMD EPYC).", "RPBE bands of a wire, in VASP (60 atoms): 7,634 s on 32 vCPUs (AMD EPYC).", "RPBE single point of a bulk crystal, in VASP (1 atoms): 18 s on 16 vCPUs (Intel Xeon)."]}